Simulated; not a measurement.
{"formula": "BSb", "space_group": "F-43m", "property": "relaxed structure and ground state", "method": {"name": "PBE+D3", "program": "dft", "in_general": "The crystal is relaxed with density functional theory in a plane-wave PAW code, using PBE+D3, with spin. That is PBE, a GGA functional, with the D3(BJ) correction for dispersion forces. DFT starts from a learned potential's guess (PET-MAD or PET-OMat) where that lies near the starting structure, and from the starting structure too where the guess goes far. A few collinear magnetic orders are tried wherever a moment survives, and the relaxation keeps the starting symmetry unless such an order lowers it. All this is at 0 K, for perfectly ordered crystals, without zero-point energy, spin–orbit coupling or a Hubbard U."}, "values": {"volume_Å3_per_atom": 17.79, "density_g_per_cm3": 6.19, "formation_energy_eV_per_atom": 0.349, "band_gap_eV": 0.73, "least_direct_gap_eV": 2.7, "magnetic_order": "none"}, "structure": {"cell": {"a": 5.221}, "sites": [["B", "4a", 0, 0, 0], ["Sb", "4c", 0.25, 0.25, 0.25]], "relaxed_in": "PBE+D3", "starting_structure": "a calculated one from the Materials Project", "before_relaxation": {"space_group": "F-43m", "cell": {"a": 5.282}, "sites": [["B", "4a", 0, 0, 0], ["Sb", "4c", 0.25, 0.25, 0.25]]}}, "notes_on_the_results": {"notes": ["Relaxed BSb: space group F-43m, 2 atoms in the primitive cell, 17.79 Å³ per atom, 6.19 g/cm³", "Neighbours: B has 4 Sb at 2.26 Å. Sb has 4 B at 2.26 Å [SbB₄ tetrahedron]. The shortest Sb–Sb distance is 3.69 Å.", "Formation energy: 0.349 eV per atom, from α-rhombohedral B (space group R-3m) and rhombohedral Sb (space group R-3m).", "Magnetism: no moments survive from a start with parallel spins.", "Band gap (PBE+D3): 0.73 eV, indirect, from Γ to a point near k = (0.93, 0, 0). The least direct gap is 2.70 eV, at Γ. Here k is in the reciprocal axes of the conventional cell."]}, "run_times": {"this_calculation": ["The learned potential PET-MAD, first guess at the structure, which DFT may not use (2 atoms): 13 s on 4 vCPUs (AMD EPYC).", "PBE+D3 single point, 2 runs (2 atoms): 3 s (1,024 k-points) and 6 s (6×6×6 k-mesh, spin-polarised) on 4 vCPUs (AMD EPYC).", "PBE+D3 relaxation (2 atoms, 8×8×8 k-mesh, 4 steps): 5 s on 4 vCPUs (AMD EPYC).", "PBE+D3 single point with band energies, 2 runs (2 atoms, 9×9×9 k-mesh): 3 s (bands at 12 k-points) and 4 s (bands at 132 k-points) on 4 vCPUs (AMD EPYC).", "s-dftd3, D3 dispersion energies at several volumes (2 atoms): 2 s on 4 vCPUs (AMD EPYC).", "Together these used 2.4 vCPU-minutes."]}}